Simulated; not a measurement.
{"property": "migration barrier of a dopant or an impurity", "host": "W", "host_structure": "bcc", "guest": "Nb", "defect": "Nb on a site of W, paired with a vacancy of W", "definition": "The highest point of the lowest path that was found on which the guest can travel without end in at least one direction, counted from the defect's lowest form (a form is a relaxed local minimum). As for diffusion in equilibrium, the path needn't pass through that form, though a guest that starts there has to get out of it first. Only paths on which the vacancy stays within 4.5 Å of the guest's site count, so the path has any way that the vacancy needs round the guest as well as their exchange. It leaves out the energy to form the vacancy.", "method": "Plane-wave PAW DFT in our DFT code, on the host's r²SCAN lattice, with the supercell fixed and all atoms free. Forms were relaxed from many starts and joined by climbing-image elastic bands, in r²SCAN at 420 eV, in 128 sites with 2×2×2 k-points. In all it took 10 relaxations and 11 bands in r²SCAN. r²SCAN's barrier is from single points on the deciding structures, at 520 eV with 4×4×4 k-points. It has no spin polarisation. There is no zero-point, thermal, spin–orbit or added dispersion term.", "known_errors": "r²SCAN missed 10 measured activation energies of solutes in Cu and Al by 0.23 eV on average (at worst 0.56 too low). No other host was checked. The search can miss a lower form or path. A second one, with other random starts and twice the effort, moved 3 of 97 barriers by over 0.1 eV. VASP, on the same structures, came within 0.02 eV of 18 r²SCAN barriers of closed-shell defects in hosts with a gap, on average, and 0.11 at worst.", "migration_barrier_eV": {"r2SCAN": 1.87}, "r2SCAN_barrier_is_for_travel": "in all three dimensions", "highest_hop_in_which_the_guest_moves": {"top_over_the_lowest_form_eV": {"r2SCAN": 1.4}, "top_over_its_own_lower_end_in_r2SCAN_as_relaxed_eV": 1.18}, "diffusion_by_thermal_vacancies": {"about": "The activation energy is the formation energy, less the binding (positive if they attract), plus the migration barrier, all in r²SCAN.", "r2SCAN_vacancy_formation_eV": 3.67, "r2SCAN_binding_of_the_lowest_pair_eV": 0.01, "r2SCAN_activation_energy_eV": 5.53}, "directions": {"about": "These are r²SCAN's as relaxed, and those by extent count from form A. Directions and planes are in the conventional cell, and stand for their equivalents, which together may span more dimensions than one path does. All but the lowest had a lighter search, and so are upper bounds.", "r2SCAN_barriers_by_extent_of_travel_eV": {"in all three dimensions": 1.62}}, "path": {"about": "Structures and energies here are r²SCAN's as relaxed, before the final single points, and energies count from form A. A letter stands for all of a form's copies by symmetry, and a hop may be taken either way. Up to five of the lowest forms are listed, with those on the path. Other atoms than those named may lie well off their sites.", "forms": {"A": {"r2SCAN_energy_eV": 0.0, "is": "Nb on a site of W, with a site of W empty 2.7 Å from its own. Nearest to the guest are 7 W at 2.73 to 2.83 Å and 6 W at 3.12 to 3.22 Å."}, "B": {"r2SCAN_energy_eV": 0.02, "is": "Nb on a site of W, with a site of W empty 4.5 Å from its own. Nearest to the guest are 8 W at 2.76 to 2.77 Å and 6 W at 3.17 to 3.18 Å."}, "C": {"r2SCAN_energy_eV": 0.21, "is": "Nb on a site of W, with a site of W empty 3.2 Å from its own. Nearest to the guest are 8 W at 2.75 to 2.77 Å and 5 W at 3.17 to 3.20 Å."}}, "hops": [{"hop": 1, "between": ["A", "B"], "largest_moves": "W by 2.7 Å", "r2SCAN_energies_along_it_eV": [0.0, 0.63, 1.43, 1.56, 1.62, 1.41, 0.55, 0.02], "is_the_highest": true}, {"hop": 2, "between": ["A", "A"], "largest_moves": "Nb by 2.6 Å", "r2SCAN_energies_along_it_eV": [0.0, 0.76, 1.18, 1.18, 1.02, 0.3, 0.0]}], "a_sequence_of_hops_that_repeats": [1, 1, 2], "at_the_highest_saddle": "Nearest to the guest are 7 W at 2.72 to 2.81 Å and 7 W at 3.14 to 3.22 Å."}, "r2SCAN_as_relaxed_by_sites_in_the_supercell_eV": {"128": 1.62}, "structures": {"about": "The cells are the host's r²SCAN ones. The atoms are those within 4.5 Å of the guest, in Å from it, as r²SCAN relaxed them. The saddle needn't lie beside the lowest form.", "space_group": "Im-3m (229)", "conventional_cell_ang": [[3.169, 0.0, 0.0], [0.0, 3.169, 0.0], [0.0, 0.0, 3.169]], "supercell_ang": [[0.0, 12.676, 0.0], [12.676, 0.0, 0.0], [0.0, 0.0, -12.676]], "lowest_form": ["Nb 0.00 0.00 0.00", "W -1.63 1.55 -1.55", "W 1.55 1.55 1.63", "W 1.55 -1.64 -1.55", "W -1.64 1.54 1.64", "W 1.54 -1.64 1.63", "W -1.64 -1.64 -1.54", "W -1.64 -1.64 1.64", "W -0.05 3.12 0.05", "W -0.05 -0.05 -3.12", "W 3.12 -0.05 0.05", "W -0.05 -0.05 3.22", "W -3.22 -0.05 0.05", "W -0.05 -3.22 0.05", "W -0.04 3.10 -3.10", "W 3.10 3.10 0.04", "W 3.10 -0.04 -3.10", "W -0.05 3.12 3.23", "W 3.12 -0.05 3.23", "W -3.23 3.12 0.05", "W -3.23 -0.05 -3.12", "W -0.05 -3.23 -3.12", "W 3.12 -3.23 0.05"], "highest_saddle": ["Nb 0.00 0.00 0.00", "W 1.54 1.54 1.63", "W -1.61 1.57 -1.57", "W 1.57 -1.61 -1.57", "W -1.62 -1.62 -1.57", "W -1.64 1.55 1.62", "W 1.55 -1.64 1.62", "W -1.63 -1.63 1.61", "W -0.02 -0.02 -3.14", "W -0.10 3.17 0.05", "W 3.17 -0.10 0.05", "W -0.04 -0.04 3.20", "W -3.21 -0.04 0.02", "W -0.04 -3.21 0.02", "W 2.18 2.18 -0.93", "W -0.01 3.13 -3.13", "W 3.13 -0.01 -3.13", "W -0.04 3.13 3.19", "W 3.13 -0.04 3.19", "W -3.21 -0.03 -3.15", "W -0.03 -3.21 -3.15"]}, "warnings_in_any_run_including_those_set_aside": {"cutoff_below_recommended": "The cutoff of 420 eV is below the recommended 500 eV."}, "run_times": ["a stretch of the search, which is many r²SCAN relaxations and elastic bands, in our DFT code, 2 runs (127 atoms): 2,496 to 6,507 s each on 32 vCPUs (AMD EPYC).", "r²SCAN single point, at the higher cutoff and on the finer mesh, in our DFT code, 5 runs (127 atoms): 947 to 1,164 s each on 16 vCPUs (AMD EPYC).", "r²SCAN relaxation and single point of a cell without the pair, in our DFT code, 3 runs (127 to 128 atoms): 449 to 1,025 s each on 16 vCPUs (AMD EPYC).", "r²SCAN relaxation and single point of a cell without the pair, in our DFT code, 2 runs (127 to 128 atoms): 595 to 635 s each on 32 vCPUs (AMD EPYC)."]}